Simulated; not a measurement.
{"formula": "CuMoO4", "space_group": "P-1", "property": "infrared spectrum", "method": {"name": "PBEsol+U (U = 7 eV on Cu and 4.38 eV on Mo), from the harmonic vibrations at Γ and the Born charges", "program": "dft", "known_error": "In our tests of r²SCAN on 200 measured infrared and Raman lines of 41 crystals, half of the frequencies were within 1.6% and nine in ten within 7%, soft ones worst, but no intensity was compared with a measurement; none of those tests was in PBEsol+U."}, "notes": ["By symmetry, the optical modes are 18Ag, seen in Raman spectra alone; and 15Au, seen in infrared spectra alone.", "The lines are at their harmonic, transverse frequencies. Stability away from Γ wasn't calculated. Only some are described one by one, mostly the strongest. Intensities are areas, averaged over directions and for a mole of the formula as it's written. A relative one has the largest as 100, and is null where symmetry forbids the line. Only the main shares of the kinetic energy are given. A line with no motion named may still stretch bonds.", "The remaining notes are on the crystal's structure and ground state.", "A non-collinear magnetic order, of which none was calculated, may be lower.", "r²SCAN can choose the wrong magnetic order, or give one to a crystal that really has none."], "caution": "The crystal's structure or ground state is in some doubt; see the notes after the results.", "structure": {"cell": {"a": 4.743, "b": 4.86, "c": 5.881, "alpha": 88.53, "beta": 80.57, "gamma": 86.95}, "sites": [["Cu", "2i", 0.011, 0.2476, 0.3465], ["Mo", "2i", 0.464, 0.2565, 0.8247], ["O", "2i", 0.2337, 0.9027, 0.3795], ["O", "2i", 0.2482, 0.4317, 0.6466], ["O", "2i", 0.2807, 0.9543, 0.9085], ["O", "2i", 0.2885, 0.4261, 0.1225]], "relaxed_in": "r²SCAN", "starting_structure": "a measured one from the Crystallography Open Database"}, "values": {"infrared_active_lines": 15, "strongest_line_cm-1": 751, "its_intensity_km_per_mol": 1597, "total_intensity_km_per_mol": 6737, "highest_polar_longitudinal_frequency_cm-1": 924, "lines": [{"frequency_cm-1": 97, "symmetry": "Ag", "relative_intensity": null, "raman_active": true, "kinetic_energy": "Cu 86%"}, {"frequency_cm-1": 214, "symmetry": "Au", "relative_intensity": 22, "raman_active": false, "kinetic_energy": "O 81%"}, {"frequency_cm-1": 351, "symmetry": "Au", "relative_intensity": 20, "raman_active": false, "kinetic_energy": "O 76%, Mo 22%"}, {"frequency_cm-1": 454, "symmetry": "Au", "relative_intensity": 38, "raman_active": false, "kinetic_energy": "O 85%"}, {"frequency_cm-1": 511, "symmetry": "Au", "relative_intensity": 31, "raman_active": false, "kinetic_energy": "O 94%", "motion": "stretches Mo–O"}, {"frequency_cm-1": 545, "symmetry": "Au", "relative_intensity": 75, "raman_active": false, "kinetic_energy": "O 91%", "motion": "stretches Mo–O"}, {"frequency_cm-1": 660, "symmetry": "Au", "relative_intensity": 73, "raman_active": false, "kinetic_energy": "O 86%", "motion": "stretches Mo–O"}, {"frequency_cm-1": 751, "symmetry": "Au", "relative_intensity": 100, "raman_active": false, "kinetic_energy": "O 86%", "motion": "stretches Mo–O"}, {"frequency_cm-1": 865, "symmetry": "Au", "relative_intensity": 26, "raman_active": false, "kinetic_energy": "O 95%", "motion": "stretches Mo–O"}, {"frequency_cm-1": 880, "symmetry": "Ag", "relative_intensity": null, "raman_active": true, "kinetic_energy": "O 91%", "motion": "stretches Mo–O"}], "all_absorbing_lines_cm-1": [110, 172, 214, 243, 274, 302, 329, 351, 381, 454, 511, 545, 660, 751, 865], "their_relative_intensities": [7, 4, 22, 6, 6, 9, 3, 20, 1, 38, 31, 75, 73, 100, 26]}, "ground_state": {"method": "r²SCAN", "program": "dft", "energy_above_hull_meV_per_atom": 0, "magnetic_order": "antiferromagnetic"}, "notes_on_the_results": {"notes": ["Perturbation theory here doesn't take r²SCAN with spin, so the crystal was relaxed again in PBEsol+U, with a U of 7 eV on Cu and 4.38 eV on Mo. These results are for that crystal, and the structure that is given is the one from which it began. The new cell is the same size, and its gap on the k-mesh is 1.68 eV.", "The Born charges, as means over directions and each element's atoms, are 2.63 for Cu, 6.25 for Mo and −2.22 for O.", "The remaining notes are on the crystal's structure and ground state.", "Without a U, the gap in r²SCAN of a compound with moments on an open d shell can be several times too narrow."]}, "run_times": {"this_property": ["PBEsol+U single point, 4 runs (24 atoms, spin-polarised): from 9 s (24 k-points, light settings) to 15 s (36 k-points) on 4 vCPUs (AMD EPYC), summing to 47 s.", "PBEsol+U single point (24 atoms, 160 k-points, spin-polarised): 18 s on 16 vCPUs (AMD EPYC).", "PBEsol+U search for the lowest filling of the orbitals, 2 runs (24 atoms, 12 k-points, spin-polarised, light settings): 6 to 14 s each on 4 vCPUs (AMD EPYC).", "PBEsol+U relaxation (24 atoms, 36 k-points, spin-polarised, 11 steps): 49 s on 16 vCPUs (AMD EPYC).", "PBEsol+U single point with band energies, 2 runs (24 atoms, 160 k-points, spin-polarised): 19 s (bands at 38 k-points) and 32 s (bands at 155 k-points) on 16 vCPUs (AMD EPYC).", "PBEsol+U DFPT Γ-point phonons, permittivity and Born charges with their ground state (24 atoms, 60 k-points, 144-point k-mesh for the field's response in a reduced basis, spin-polarised): 43 min on 16 vCPUs (AMD EPYC).", "Together these used 12 vCPU-hours."]}}